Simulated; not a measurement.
{"guest": "O", "face": "Al₃Ta(110)", "about": "O in place of Al, from the face inwards. That bears on whether it gathers at the face of a growing film of Al3Ta, or is buried in it. The face was cut from the crystal with a = 3.85, c = 8.55 Å, with Al outermost.", "method": "Plane-wave PAW DFT in VASP 6.6.1, with its usual datasets at 450 eV. rev-vdW-DF2 made the structures, from the proposals of the learned potential PET-MAD. RPBE, BEEF-vdW and r²SCAN+rVV10 are single points on those, with all lengths scaled to each one's own lattice. The face is an ideal one, in a small cell with no other defect, and energies are electronic unless they say otherwise. The slab is Al42Ta12, 10.8 Å thick with its lowest 18 atoms held, in a cell of 0.70 nm² by 24.4 Å. Its k-mesh is 3×3 for structures and 4×4 shifted for energies, which are extrapolated from a Gaussian smearing of 0.2 eV, and have a dipole correction. The slab's runs have no spin, and each state was tested for a magnet from one start in rev-vdW-DF2. Against rev-vdW-DF2's, lengths are +0.9% in RPBE, +0.2% in BEEF-vdW, -0.5% in r²SCAN+rVV10. The guest is counted from H2O less H2, in the gas, and the atom that it replaces from solid Al, which needn't be in equilibrium with this compound.", "search": "One Al atom was replaced in each of 4 of its planes, which belong to 2 unlike sublattices. Energies are compared within each. At each site, PET-MAD relaxed 32 starts up to 1.5 Å off the site, and DFT the lowest one or two that stayed within 2.4 Å of it and left the other atoms on theirs. Any structure in which whole planes of the film had slid was set aside, even if lower, since these values are for the unfaulted film. The guest may be lower between the atoms, on top of the face, or where a neighbour has filled the site, none of which is sought here, and nor is any barrier.", "known_errors": ["Our check against measurements, mostly quoted ones, had only lone atoms in pure metals, with no halogen and only two on a lattice site. It added the interstitials' zero-point energies. For the deepest H's energy against the enthalpy of solution in the bulk, in 14 cases (H), rev-vdW-DF2 was off by a mean 0.11 eV (24% of their mean size), and by 21% in the changes between them, which met our mark. The first figure is 42% in RPBE, 52% in BEEF-vdW and 23% in r²SCAN+rVV10. For the face's state against the deepest, beside the enthalpy of segregation, in 15 cases (C, S, Si and H), rev-vdW-DF2 was off by a mean 0.29 eV (23% of their mean size), and by 56% in the changes between them, which missed our mark. The first figure is 25% in RPBE, 25% in BEEF-vdW and 30% in r²SCAN+rVV10. Those on a lattice site were off by 0.70 eV (50%) and 0.75 eV (79%), against measurements that we had marked beforehand as weak.", "In random samples, the differences between a case's states and tops moved by a mean 0.01 eV (1% of their mean size) and at most 0.10 eV, in 174 cases, with two more k-points each way in rev-vdW-DF2. Lone atoms' formation energies then moved by a mean 0.01 eV (1% of their mean size) and at most 0.14 eV, in 171 cases. The Bader charges' grid wasn't tested.", "Our DFT code, a second code with its own datasets, differed on the energies between states and tops by a mean 0.02 eV (1% of their mean size) and at most 0.14 eV, in 122 cases, and in r²SCAN+rVV10 by a mean 0.02 eV (1% of their mean size) and at most 0.15 eV, in 122 cases. It didn't repeat the formation energies.", "On lattice sites, a larger slab moved those differences in rev-vdW-DF2 by a mean 0.11 eV (13% of their mean size) and at most 0.53 eV, in 18 cases, and the formation energies by a mean 0.09 eV (5% of their mean size) and at most 0.59 eV, in 20 cases.", "Between the atoms, a larger slab moved those differences in rev-vdW-DF2 by a mean 0.08 eV (4% of their mean size) and at most 0.37 eV, in 9 cases, and the formation energies by a mean 0.05 eV (4% of their mean size) and at most 0.20 eV, in 9 cases.", "With three times the starts, on the same potential, 1 of 119 states and 1 of 15 tops were new or over 0.05 eV lower."], "sites": [{"site_under_the_outermost_atoms_Å": 0.0, "sublattice": "A", "the_guest_lies": "beside or over the vacancy, rather than in it", "formation_energy_eV": {"rev-vdW-DF2": 0.21, "RPBE": 0.5, "BEEF-vdW": 0.29, "r²SCAN+rVV10": 0.39, "range": "0.29 eV, 83% of their mean size", "signs": "agree"}, "energy_over_that_at_5.3_Å_eV": {"rev-vdW-DF2": -1.94, "RPBE": -2.19, "BEEF-vdW": -2.26, "r²SCAN+rVV10": -2.18, "range": "0.32 eV, 15% of their mean size", "signs": "agree"}, "in_rev-vdW-DF2": {"move_off_the_site_Å": 1.95, "height_over_the_clean_face's_outermost_atoms_Å": 0.57, "nearest_neighbours_Å": {"Al": [1.78], "Ta": [1.92]}, "bader_charge_e": -1.3, "largest_move_of_a_film_atom_Å": 0.24, "it_and_its_neighbours_Å": "O 0.00 0.00 0.57; Al 1.15 1.28 0.10; Ta -1.02 -0.16 -1.04"}}, {"site_under_the_outermost_atoms_Å": 1.1, "sublattice": "B", "the_guest_lies": "beside or over the vacancy, rather than in it", "formation_energy_eV": {"rev-vdW-DF2": 0.88, "RPBE": 1.35, "BEEF-vdW": 1.1, "r²SCAN+rVV10": 1.17, "range": "0.47 eV, 42% of their mean size", "signs": "agree"}, "energy_over_that_at_4.0_Å_eV": {"rev-vdW-DF2": -1.0, "RPBE": -1.02, "BEEF-vdW": -1.15, "r²SCAN+rVV10": -1.13, "range": "0.15 eV, 14% of their mean size", "signs": "agree"}, "in_rev-vdW-DF2": {"move_off_the_site_Å": 1.65, "height_over_the_clean_face's_outermost_atoms_Å": 0.12, "nearest_neighbours_Å": {"Al": [1.86, 1.87], "Ta": [2.1]}, "bader_charge_e": -1.54, "largest_move_of_a_film_atom_Å": 0.32, "it_and_its_neighbours_Å": "O 0.00 0.00 0.12; Al -1.86 -0.04 0.05; Al 1.86 -0.04 0.05; Ta 0.00 -1.56 -1.28"}}, {"site_under_the_outermost_atoms_Å": 4.0, "sublattice": "B", "the_guest_lies": "beside or over the vacancy, rather than in it", "formation_energy_eV": {"rev-vdW-DF2": 1.88, "RPBE": 2.37, "BEEF-vdW": 2.25, "r²SCAN+rVV10": 2.3, "range": "0.49 eV, 22% of their mean size", "signs": "agree"}, "in_rev-vdW-DF2": {"move_off_the_site_Å": 1.63, "height_over_the_clean_face's_outermost_atoms_Å": -2.82, "nearest_neighbours_Å": {"Al": [1.96], "Ta": [2.01, 2.03]}, "bader_charge_e": -1.42, "largest_move_of_a_film_atom_Å": 0.36, "it_and_its_neighbours_Å": "O 0.00 0.00 -2.82; Al 1.95 0.14 -2.65; Ta -0.22 1.59 -4.02; Ta -0.23 -1.16 -1.17"}}, {"site_under_the_outermost_atoms_Å": 5.3, "sublattice": "A", "the_guest_lies": "beside or over the vacancy, rather than in it", "formation_energy_eV": {"rev-vdW-DF2": 2.15, "RPBE": 2.69, "BEEF-vdW": 2.55, "r²SCAN+rVV10": 2.57, "range": "0.54 eV, 22% of their mean size", "signs": "agree"}, "in_rev-vdW-DF2": {"move_off_the_site_Å": 2.1, "height_over_the_clean_face's_outermost_atoms_Å": -3.84, "nearest_neighbours_Å": {"Al": [1.9, 1.9, 1.95], "Ta": [2.09]}, "bader_charge_e": -1.77, "largest_move_of_a_film_atom_Å": 0.17, "it_and_its_neighbours_Å": "O 0.00 0.00 -3.84; Al -0.31 1.54 -2.76; Al -0.32 -1.37 -2.56; Al -0.29 -1.16 -5.39; Ta 2.08 0.09 -4.00"}}], "doubts": ["Some of these results are doubtful; see the notes after them."], "notes_on_the_results": {"doubts": ["The state at 1.1 Å isn't the lowest that was found. A structure with one of the film's atoms moved by over 1.5 Å lies 0.50 eV lower, in rev-vdW-DF2 on the structures' mesh, and such structures weren't sought for themselves."]}, "run_times": ["rev-vdW-DF2 single points on a crystal at several volumes in VASP, 2 runs (1 to 4 atoms): 364 to 444 s each on 16 vCPUs (AMD EPYC).", "RPBE single points on a crystal at several volumes in VASP, 2 runs (1 to 4 atoms): 19 to 73 s each on 16 vCPUs (AMD EPYC).", "BEEF-vdW single points on a crystal at several volumes in VASP, 2 runs (1 to 4 atoms): 347 to 571 s each on 16 vCPUs (AMD EPYC).", "r²SCAN+rVV10 single points on a crystal at several volumes in VASP, 2 runs (1 to 4 atoms): 100 to 232 s each on 16 vCPUs (AMD EPYC).", "a search with the learned potential PET-MAD, 5 runs (54 atoms): 43 to 81 s each on 16 vCPUs (AMD EPYC, Intel Xeon).", "rev-vdW-DF2 relaxation of a slab in VASP, with the learned potential PET-MAD choosing the steps, 9 runs (54 atoms): 320 to 1,186 s each on 16 vCPUs (AMD EPYC, Intel Xeon).", "rev-vdW-DF2 single point on a slab in VASP, with Bader's charges by critic2, 6 runs (54 atoms): 273 to 508 s each on 16 vCPUs (AMD EPYC, Intel Xeon).", "RPBE, BEEF-vdW and r²SCAN+rVV10 single points on a slab in VASP, 5 runs (54 atoms): 1,170 to 2,063 s each on 16 vCPUs (AMD EPYC, Intel Xeon).", "rev-vdW-DF2 test for spin in VASP, 5 runs (54 atoms): 601 to 1,539 s each on 16 vCPUs (AMD EPYC, Intel Xeon).", "rev-vdW-DF2 relaxation of a molecule, and its single points in four functionals, in VASP, 2 runs (2 to 3 atoms): 132 to 209 s each on 16 vCPUs (AMD EPYC)."]}